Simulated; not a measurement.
{"formula": "BaAl4Se7", "space_group": "Pc", "property": "the gap in a hybrid made for molecules, with unscreened exchange at long range", "method": {"name": "a long-range corrected hybrid, starting from the crystal as relaxed in r²SCAN+rVV10", "program": "dft", "settings": {"hybrid": "LC-wPBE"}, "run_in": "LC-ωPBE", "as_run": ["The DFT code calculated the crystal as relaxed in r²SCAN+rVV10, with no atom moved, in LC-ωPBE, which has no exact exchange at short range and 100% at long range, on PBE."], "in_general": "CAM-B3LYP (Yanai et al., 2004) and LC-ωPBE (Vydrov and Scuseria, 2006) lack a crystal's screening. Spin–orbit coupling and zero-point motion are left out. Allowing for those, in our tests CAM-B3LYP's gaps were 1 to 3 eV too wide in semiconductors and main-group oxides, and LC-ωPBE's 4 to 5, reaching 5 and 7 with partly filled d shells. CAM-B3LYP was within about 1 eV in alkali halides and alkaline-earth fluorides. The DFT code gives the levels and the moments. Our own scripts find the band edges, taking levels between the k-mesh's points from a like hybrid of shorter range."}, "notes": ["The DFT code calculated the crystal as relaxed in r²SCAN+rVV10, with no atom moved, in LC-ωPBE, which has no exact exchange at short range and 100% at long range, on PBE."], "values": {"band_gap_by_LC-ωPBE_in_eV": 8.08}, "structure": {"cell": {"a": 7.652, "b": 6.523, "c": 14.704, "beta": 121.17}, "sites": [["Ba", "2a", 0, 0.1444, 0], ["Al", "2a", 0.0739, 0.3452, 0.3184], ["Al", "2a", 0.3296, 0.1345, 0.8209], ["Al", "2a", 0.559, 0.338, 0.3051], ["Al", "2a", 0.5652, 0.4882, 0.0445], ["Se", "2a", 0.0025, -0.0003, 0.2673], ["Se", "2a", 0.2393, 0.394, 0.5025], ["Se", "2a", 0.2402, 0.4791, 0.739], ["Se", "2a", 0.4703, 0.0125, 0.2253], ["Se", "2a", 0.5596, 0.1358, 0.0061], ["Se", "2a", 0.7481, 0.4745, 0.7401], ["Se", "2a", 0.7788, 0.3522, 0.4913]], "relaxed_in": "r²SCAN+rVV10", "starting_structure": "a measured one from the Crystallography Open Database"}, "notes_on_the_results": {"notes": ["Band gap (LC-ωPBE): 8.08 eV, indirect, from the zone-boundary point k = (0, 0.5, 0) to Γ. The least direct gap is 8.09 eV, at the zone-boundary point k = (0, 0.5, 0). r²SCAN+rVV10's own gap is 2.89 eV, and direct. Here k is in the reciprocal axes of the conventional cell."]}, "run_times": {"this_calculation": ["LC-ωPBE single point (24 atoms, 18 k-points): 3.3 min on 32 vCPUs (Intel Xeon).", "The DFT code, double-range-separated hybrid single point with band energies (24 atoms, 18 k-points, bands at 7 k-points): 3.6 min on 32 vCPUs (AMD EPYC).", "Together these used 3.7 vCPU-hours."]}}